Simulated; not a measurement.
{"formula": "CsHg2UI6", "space_group": "R-3", "property": "electric field gradients and quadrupole couplings", "method": {"name": "r²SCAN+U (U = 1 eV on uranium)", "program": "dft", "known_error": "These runs use the DFT code's usual PAW data, as the ground state did."}, "notes": ["The gradients are for atoms at rest. Vzz is the tensor's principal value of largest size. A coupling is the size of eQVzz/h, for the isotope's tabulated quadrupole moment Q (Stone, IAEA, INDC(NDS)-0833, 2021).", "Spin–orbit coupling is left out, which can move the gradients at and beside Hg, U and I. In our tests it moved some heavy elements' by next to nothing, and Bi's in Bi₂Se₃ by over half.", "We haven't compared a gradient at Hg with measurement, so the known error doesn't cover it.", "The gradients are those of the magnetic state, whose order, uneven filling of the orbitals or slight distortion can give a site a gradient or an asymmetry that the structure's symmetry forbids. Where it makes a site's atoms differ, the largest is given. An NQR line leaves out the hyperfine field of that order, which would split it.", "The remaining notes are on the crystal's structure and ground state.", "The ground state's moments on uranium are the spins alone, without the orbital moments that spin–orbit coupling brings. The real moments on uranium, and their order, may be quite different, or they may vanish.", "In our tests on UO₂, CeO₂ and CeF₃, the gap in r²SCAN+U was about 1 to 3 eV too narrow (against the measured gaps in Chen and Kaltsoyannis, J. Phys. Chem. C 126, 11426, 2022; Lukens et al., Chemical Science, 2023; and Itoh et al., Journal of Luminescence, 2009).", "r²SCAN+U can choose the wrong magnetic order, or give one to a crystal that really has none."], "caution": "The crystal's structure or ground state is in some doubt; see the notes after the results.", "structure": {"cell": {"a": 9.85, "c": 17.939}, "sites": [["Cs", "3a", 0, 0, 0], ["Hg", "6c", 0, 0, 0.2203], ["U", "3b", 0, 0, 0.5], ["I", "18f", 0.0226, 0.2543, 0.594]], "relaxed_in": "r²SCAN+U (U = 1 eV on uranium)", "starting_structure": "a calculated one from the Alexandria database"}, "values": {"sites": {"Cs": {"Vzz_1e21_V_per_m2": 0.96, "asymmetry": 0.0, "isotope": "133Cs", "quadrupole_coupling_size_MHz": 0.08, "highest_NQR_line_MHz": 0.017}, "Hg": {"Vzz_1e21_V_per_m2": 1.91, "asymmetry": 0.0, "Vzz_axis": "along c (towards a neighbouring Cs)", "isotope": "201Hg", "quadrupole_coupling_size_MHz": 17.9, "highest_NQR_line_MHz": 8.95}, "U": {"Vzz_1e21_V_per_m2": null}, "I": {"Vzz_1e21_V_per_m2": 19.3, "asymmetry": 0.04, "isotope": "127I", "quadrupole_coupling_size_MHz": 322, "highest_NQR_line_MHz": 96.5}}}, "ground_state": {"method": "r²SCAN+U", "program": "dft", "energy_above_hull_meV_per_atom": 174, "magnetic_order": "antiferromagnetic"}, "notes_on_the_results": {"notes": ["In 10²¹ V/m², Vzz comes out as +1.53 (asymmetry 0.00) at U. That isn't given as a value, since the f shell may be partly filled, and this calculation can't be relied on for which of its orbitals are filled.", "The remaining notes are on the crystal's structure and ground state.", "The spins lie 8.3 Å or more apart and hardly couple, so they would be paramagnetic at all but the lowest temperatures.", "The electrons with a U may settle in several states, and this is the lowest that a search found in this cell."]}, "run_times": {"this_property": ["r²SCAN+U single point with electric field gradients (20 atoms, 50 k-points, spin-polarised): 2.7 min on 16 vCPUs (Intel Xeon)."]}}